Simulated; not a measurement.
{"formula": "La5Y2In4", "space_group": "P2/m", "property": "electric field gradients and quadrupole couplings", "method": {"name": "r²SCAN", "program": "dft", "known_error": "In our tests on 74 crystals, none a known magnet or with a U, 83 quadrupole couplings lay typically 10% from the measured ones, but small ones can be far off, and in four salts with nearly degenerate d orbitals Fe's Mössbauer splittings were mostly 1.6 to 3 times too large."}, "notes": ["The gradients are for atoms at rest. Vzz is the tensor's principal value of largest size. A coupling is the size of eQVzz/h, for the isotope's tabulated quadrupole moment Q (Stone, IAEA, INDC(NDS)-0833, 2021). A site's number counts its element's sites in the structure's order.", "Spin–orbit coupling is left out, which can move the gradients at and beside In. In our tests it moved some heavy elements' by next to nothing, and Bi's in Bi₂Se₃ by over half.", "At La1, La2, La3 and Y, a coarser mesh of k-points may change the gradient by up to a quarter, or by 0.04 × 10²¹ V/m² where it is small.", "The gradients are those of the magnetic state, whose order, uneven filling of the orbitals or slight distortion can give a site a gradient or an asymmetry that the structure's symmetry forbids. Where it makes a site's atoms differ, the largest is given. An NQR line leaves out the hyperfine field of that order, which would split it."], "caution": "Some of these results are doubtful; see the notes after them.", "values": {"sites": {"La1": {"Vzz_1e21_V_per_m2": -14.9, "asymmetry": 0.82, "isotope": "139La", "quadrupole_coupling_size_MHz": 74.3, "highest_NQR_line_MHz": 14.8}, "La2": {"Vzz_1e21_V_per_m2": 6.23, "asymmetry": 0.57, "isotope": "139La", "quadrupole_coupling_size_MHz": 31.0, "highest_NQR_line_MHz": 6.43}, "La3": {"Vzz_1e21_V_per_m2": -8.22, "asymmetry": 0.24, "isotope": "139La", "quadrupole_coupling_size_MHz": 41.0, "highest_NQR_line_MHz": 8.73}, "Y": {"Vzz_1e21_V_per_m2": -4.39, "asymmetry": 0.36}, "In1": {"Vzz_1e21_V_per_m2": 14.1, "asymmetry": 0.43, "Vzz_axis": "along b (towards a neighbouring In)", "isotope": "115In", "quadrupole_coupling_size_MHz": 264, "highest_NQR_line_MHz": 43.3}, "In2": {"Vzz_1e21_V_per_m2": -12.5, "asymmetry": 0.9, "Vzz_axis": "at 33° to its shortest bond (to Y)", "isotope": "115In", "quadrupole_coupling_size_MHz": 234, "highest_NQR_line_MHz": 36.2}}}, "structure": {"cell": {"a": 9.021, "b": 3.437, "c": 10.989, "beta": 95.47}, "sites": [["La", "1a", 0, 0, 0], ["La", "2m", 0.0382, 0, 0.338], ["La", "2m", 0.3435, 0, 0.8621], ["Y", "2m", 0.4245, 0, 0.3616], ["In", "2n", 0.263, 0.5, 0.5737], ["In", "2n", 0.3005, 0.5, 0.1302]], "relaxed_in": "r²SCAN", "starting_structure": "a calculated one from the Alexandria database"}, "ground_state": {"method": "r²SCAN", "program": "dft", "energy_above_hull_meV_per_atom": 94, "magnetic_order": "antiferromagnetic", "kind_of_order_is_decided_in_this_method": false}, "notes_on_the_results": {"notes": ["By Löwdin's projections, In1's p orbital along the axis of Vzz holds 0.64 electrons, and the two across it 0.88 each on average; In2's p orbital along the axis of Vzz holds 0.89 electrons, and the two across it 0.73 each on average. These counts move charge from anions to cations, so they compare only between sites with like neighbours, and to about 0.03 electron. In our tests such counts followed large changes of a gradient, but not always those of about 10%.", "Where the asymmetry is near 1, Vzz's sign and axis say little.", "The remaining notes are on the crystal's structure and ground state.", "The magnetic order is undecided, since the lowest states are too close to rank with confidence. DFT often gives a metal weak moments that the real one lacks, so this one's may not be real."]}, "run_times": {"this_property": ["r²SCAN single point with electric field gradients, 2 runs (22 atoms, spin-polarised): 2.6 min (140 k-points) and 6.1 min (300 k-points) on 16 vCPUs (AMD EPYC).", "r²SCAN single point (22 atoms, 144 k-points, spin-polarised): 4.8 min on 16 vCPUs (AMD EPYC).", "Together these used 3.6 vCPU-hours."]}}